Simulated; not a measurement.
{"formula": "C8H8CaO8", "space_group": "P-1", "property": "orbital make-up of the electronic states", "method": {"name": "r²SCAN+rVV10, with Löwdin's projections of the states", "program": "our DFT code", "known_error": "In our tests on 61 crystals, our DFT code and VASP agreed within 0.05 eV on a centre and 1 point on a share nine times in ten, but another choice of orbitals often changes a share by 10 to 60% of itself, and typically moves a centre by 0.1 eV, or by 0.3 for an early metal's d and 0.7 for a metal's p."}, "notes": ["Our DFT code projects the states on free atoms' orbitals, made orthogonal by Löwdin's method, and our own script averages over energy, so counts and shares are approximate.", "A shell's centre is the mean energy of the middle 80% of its filled states, over all its element's atoms, and its marks are the means around their 10% and 90% points. Its count includes its share of the bonds, so a formally empty shell has one too.", "What a shell has below the lowest energy that is counted, as in the 2s bands of N, O and F, is left out, so its count can be short.", "Energies are from the valence-band top, and states are counted down to −12 eV. A shell may have gaps between its marks, so its centre is a mean and needn't be a level. Weight in a distant band can pull a mark far out, and the centre too.", "The shares of the highest filled and the lowest empty state are means over any states that are degenerate with them. Those within 0.3 eV can differ, since a flatter band nearby can outweigh that state.", "The rest of the states lies in shells that aren't named, such as most elements' outer s, or in no orbital, as between the atoms. Most metals' empty p shells aren't projected on, so their neighbours' counts and shares take in part of that weight.", "The empty d shell of Ca is projected on for the shares, and not for the counts.", "The d shell of Ca is wide enough to take in part of the neighbours' states, so its weight in the filled states can be too high.", "The remaining notes are on the crystal's structure and ground state.", "The gap in r²SCAN+rVV10 is typically 20 to 30% too narrow, by our tests."], "caution": "The crystal's structure or ground state is in some doubt; see the notes after the results.", "values": {"filled_shells": {"H 1s": {"electrons_per_atom": 0.4, "centre_eV": -7.34, "lower_mark_eV": -10.0, "upper_mark_eV": -4.2}, "C 2p": {"electrons_per_atom": 2.4, "centre_eV": -5.45, "lower_mark_eV": -9.8, "upper_mark_eV": -1.1}, "O 2p": {"electrons_per_atom": 4.8, "centre_eV": -4.35, "lower_mark_eV": -8.5, "upper_mark_eV": -1.6}}, "shares_within_0.3_eV_of_the_valence_band_top_percent": {"C 2p": 64, "O 2p": 34, "the rest": 1}, "shares_within_0.3_eV_of_the_conduction_band_bottom_percent": {"C 2p": 70, "O 2p": 24, "Ca 3d": 1, "the rest": 4}, "shares_of_the_highest_filled_state_percent": {"C 2p": 62, "O 2p": 36, "the rest": 1}, "shares_of_the_lowest_empty_state_percent": {"C 2p": 68, "O 2p": 24, "Ca 3d": 3, "H 1s": 1, "the rest": 4}}, "structure": {"cell": {"a": 5.98, "b": 7.472, "c": 10.867, "alpha": 106.15, "beta": 94.31, "gamma": 93.13}, "sites": [["Ca", "2i", 0.1425, 0.0713, 0.1711], ["H", "2i", 0.1523, 0.249, 0.7628], ["H", "2i", 0.143, 0.4688, 0.2106], ["H", "2i", 0.1647, 0.6555, 0.0779], ["H", "2i", 0.1781, 0.822, 0.5977], ["H", "2i", 0.2935, 0.1062, 0.8162], ["H", "2i", 0.2647, 0.8884, 0.3832], ["H", "2i", 0.3512, 0.2512, 0.5887], ["H", "2i", 0.4689, 0.0035, 0.3592], ["C", "2i", 0.1236, 0.5614, 0.6544], ["C", "2i", 0.314, 0.5886, 0.0446], ["C", "2i", 0.3162, 0.5285, 0.5742], ["C", "2i", 0.3549, 0.8194, 0.9204], ["C", "2i", 0.3772, 0.4386, 0.0875], ["C", "2i", 0.4007, 0.6686, 0.5222], ["C", "2i", 0.4169, 0.3604, 0.5504], ["C", "2i", 0.4338, 0.654, 0.9584], ["O", "2i", 0.0352, 0.7167, 0.6676], ["O", "2i", 0.0554, 0.4405, 0.7067], ["O", "2i", 0.1444, 0.1333, 0.7879], ["O", "2i", 0.1692, 0.8778, 0.9599], ["O", "2i", 0.2581, 0.3813, 0.1722], ["O", "2i", 0.307, 0.8357, 0.5438], ["O", "2i", 0.3261, 0.9366, 0.3174], ["O", "2i", 0.4685, 0.8962, 0.8539]], "relaxed_in": "r²SCAN+rVV10", "starting_structure": "a measured one from the Crystallography Open Database"}, "ground_state": {"method": "r²SCAN+rVV10", "program": "our DFT code", "energy_above_hull_meV_per_atom": 122, "magnetic_order": "none"}, "notes_on_the_results": {"notes": ["The remaining notes are on the crystal's structure and ground state.", "Its volume ends 6% smaller than in the measured structure from which it began."]}, "run_times": {"this_property": ["Our DFT code, r²SCAN+rVV10 single point with density of states, 2 runs (50 atoms, 60 k-points, 480-point k-mesh for the density of states): 1.8 to 1.9 min each on 16 vCPUs (AMD EPYC).", "Of these, the runs added for the analysis of the shells (methods run: r²SCAN+rVV10) used 28 vCPU-minutes.", "Of these, the runs added for the analysis of the band edges (methods run: r²SCAN+rVV10) used 31 vCPU-minutes.", "A calculation may also rest on runs that weren't added for it."]}}